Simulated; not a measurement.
{"formula": "LaCeAg2O2Se2", "space_group": "P4mm", "property": "Bader charges", "method": {"name": "r²SCAN, with Bader's analysis of the density", "program": "our DFT code", "known_error": "In our tests on over 100 crystals, our DFT code's and VASP's mean charges of an element differed by 0.01 e in the median, and by about 0.3 e at most, in perchlorates, where our DFT code's match a calculation with all the electrons."}, "notes": ["A Bader charge is not an oxidation state: in a salt it's usually smaller, and in an alloy it also counts how the atoms share the space.", "Our own script averages the atoms' charges, and gives any maximum of the density on a bond between two like atoms of a non-metal or metalloid to those atoms.", "The remaining notes are on the crystal's structure and ground state.", "r²SCAN leaves the 4f electron of trivalent Ce at the Fermi level, which can make an insulator a metal. A partly filled 4f shell has several states in r²SCAN, and a calculation can end in one that is up to 0.1 eV per atom above the lowest.", "Beside the open 4f shell of trivalent Ce, Eu or Yb, the gap in r²SCAN usually opens at the 4f levels, and was 4 to 8 times too narrow in our tests on five oxides.", "r²SCAN can choose the wrong magnetic order, or give one to a crystal that really has none."], "caution": "The crystal's structure or ground state is in some doubt; see the notes after the results.", "structure": {"cell": {"a": 4.111, "c": 9.4}, "sites": [["Ag", "2c", 0.5, 0, 0], ["La", "1a", 0, 0, 0.3736], ["Ce", "1b", 0.5, 0.5, 0.6286], ["O", "2c", 0.5, 0, 0.5035], ["Se", "1a", 0, 0, 0.8029], ["Se", "1b", 0.5, 0.5, 0.199]], "relaxed_in": "r²SCAN", "starting_structure": "a calculated one from the Open Quantum Materials Database"}, "values": {"mean_charges_e": {"Ag": 0.25, "La": 2.05, "Ce": 2.03, "O": -1.34, "Se": -0.96}, "mean_basin_volumes_Å3": {"Ag": 19.1, "La": 19.7, "Ce": 19.2, "O": 13.1, "Se": 27.8}}, "ground_state": {"method": "r²SCAN", "program": "our DFT code", "energy_above_hull_meV_per_atom": 15, "magnetic_order": "antiferromagnetic", "kind_of_order_is_decided_in_this_method": false}, "notes_on_the_results": {"notes": ["The remaining notes are on the crystal's structure and ground state.", "The magnetic order is undecided, since the states that were compared may fill their orbitals differently."]}, "run_times": {"this_property": ["Our DFT code, r²SCAN single point with Bader charges (16 atoms, 120 k-points, spin-polarised): 53 s on 16 vCPUs (Intel Xeon)."]}}